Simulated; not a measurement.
{"step": "CH3CHC* → CH2CHC* + H*", "face": "CoSi(100)", "about": "Part of a network of reactions for the thermal atomic layer deposition of CoSi on itself. The slab was cut from the crystal at rev-vdW-DF2's lattice (a = 4.419 Å), and is 7.5 Å thick, with its lowest 50% of atoms held and Co and Si outermost. In rev-vdW-DF2 it had the lowest surface energy, by only 1 to 3%, of 29 endings of 6 low-index faces that aren't polar, each in its smallest cell, at chemical potentials midway between those of the film's equilibria with its two neighbouring solids. In rev-vdW-DF2's tests of this slab with Cl, CO and an adatom, a finer k-mesh than the energies' moved an energy of adsorption by up to 0.008 eV (0.5%), a wider cell (where the site was the same) by 0.005 eV (0.3%), and more held layers by 0.01 eV (0.7%), where the percentages are of those energies' mean size. The clean slab has no moment in rev-vdW-DF2, but r²SCAN+rVV10 has a magnetic state that is 20 meV an atom lower, which isn't used.", "method": "Plane-wave PAW DFT in our DFT code. rev-vdW-DF2 made the structures and vibrations, from starts that learned potentials proposed, and r²SCAN+rVV10, optB88-vdW and RPBE are single points on those structures. optB88-vdW is close kin to rev-vdW-DF2, so their agreement shows little, and RPBE has no dispersion, so it binds large fragments too weakly. A star marks what is adsorbed. Each fragment is alone in its cell on a clean face, where a film that grows is crowded and rough. Energies are electronic, with no zero-point energy unless they say so. The slab is Co48Si48, with its lowest 48 atoms held, in a cell of 1.17 nm² by 25 Å, with a dipole correction. Its k-mesh is 2×2 shifted for structures and 3×3 for energies, which are extrapolated from a Gaussian smearing of 0.2 eV. Each energy had a search for lower electronic states. rev-vdW-DF2's also tested for a magnet, and the other methods have spin only where it found one. Wavenumbers are with the slab held still, so by the reduced mass the stretch of a bond to one of its atoms is too low, by up to about half where that atom is much the lighter. Reactants and products are each at their lowest found, and apart, from runs that aren't among those timed here. Atoms count as bonded within 1.22 times the sum of their covalent radii plus 0.1 Å, and hollows of different stacking aren't told apart.", "search": "The learned potential PET-MAD began 18 scans and 40 guesses with the bonds half made, and refined the lowest, which it also tried at 24 other places. Another learned potential climbed from 32 copies of the lowest tops. DFT tried 2 of the lowest paths, and a lower one may exist. Moves between sites and conformers are taken to be faster than the step. One calculator jumped between all these structures, which is the likely cause of any warning on its trajectory's energy.", "known_errors": ["Against 15 barriers of small molecules on Ru, Rh, Ir and NiAl, derived from measurements (three are those of functionals that match molecular beams, one of them RPBE), the mean absolute error was 0.41 eV (46% of the mean size) in rev-vdW-DF2, 0.50 (55%) in r²SCAN+rVV10, 0.35 (39%) in optB88-vdW and 0.16 (18%) in RPBE. On average rev-vdW-DF2 put the 7 from the gas 0.56 eV (77%) too low, the 5 splittings on the surface 0.29 eV (31%) too low and the 3 recombinations 0.28 eV (22%) too high. In rev-vdW-DF2, 29 differences between them of over 0.2 eV (0.87 on average) were 58% off, and 86% had the right sign. So rev-vdW-DF2 missed our pass mark (0.2 eV and 25%, with differences under 50% off and 85% right in sign). RPBE met it. Trends between faces are barely tested. No measured case had a halogen, a precursor or a large ligand, or was on Mo or a silicide.", "A random 162 steps were searched again on PET-MAD alone, about three times as hard and from another seed. In rev-vdW-DF2 its top was over 0.1 eV lower (about 14% of a typical barrier) in 24, and that much higher in 11. Only 10 of the lower ones were converged saddles that lead to the products, and those were at most 0.5 eV lower.", "As a test of the program alone, VASP made r²SCAN+rVV10 single points on the same structures for 1099 steps of smaller fragments without spin. Its barriers differed from our DFT code's by a mean 0.004 eV (0.6% of their mean size), and by at most 0.03."], "outcome": "The top is a saddle that was converged on DFT's forces, with a negative curvature along its mode. DFT relaxations from its two sides gave the structures before and after it. Those could stop at 0.05 eV/Å, so either may be a shelf and no true minimum.", "top_above_the_reactants_eV": {"rev-vdW-DF2": 0.57, "r²SCAN+rVV10": 0.52, "optB88-vdW": 0.65, "RPBE": 0.8, "range": "0.28 eV, 44% of their mean size (0.13 eV without RPBE)"}, "reaction_energy_eV": {"rev-vdW-DF2": 0.16, "r²SCAN+rVV10": 0.13, "optB88-vdW": 0.2, "RPBE": 0.38, "range": "0.25 eV, 115% of their mean size (0.07 eV without RPBE)", "signs": "agree"}, "rates": {"about": "By transition-state theory, at kT/h over the highest in free energy of the top and the two sides, with no tunnelling, diffusion or count of equivalent paths. Where two fragments meet, a constant is per site, and is to be multiplied by both coverages. The adsorbate's atoms vibrate harmonically on a rigid slab, with imaginary modes and those under 50 cm⁻¹ raised to that, which understates the entropy of what is loosely bound.", "°C": [200, 300, 400], "forward": {"rev-vdW-DF2_zero_point_change_to_the_top_eV": -0.13, "rev-vdW-DF2_prefactor_over_the_top_at_300_°C_per_s": "1.8e+12", "log10_rate_constant_per_s": {"rev-vdW-DF2": [7.6, 8.4, 9.0], "r²SCAN+rVV10": [8.1, 8.9, 9.4], "optB88-vdW": [6.6, 7.6, 8.4], "RPBE": [5.1, 6.3, 7.3], "range": [3.0, 2.6, 2.1], "range_without_RPBE": [1.5, 1.3, 1.0]}}, "backward": {"rev-vdW-DF2_zero_point_change_to_the_top_eV": -0.01, "rev-vdW-DF2_prefactor_over_the_top_at_300_°C_per_s": "8.3e+12", "log10_rate_constant_per_s": {"rev-vdW-DF2": [8.6, 9.4, 10.0], "r²SCAN+rVV10": [8.8, 9.5, 10.1], "optB88-vdW": [8.1, 9.0, 9.6], "RPBE": [8.4, 9.2, 9.8], "range": [0.7, 0.5, 0.5], "range_without_RPBE": [0.7, 0.5, 0.5]}}}, "in_rev-vdW-DF2": {"apart": {"CH3CHC*": "C to 2 Co and 1 Si; C to 1 Co", "CH2CHC*": "C to 2 Co and 2 Si; C to 1 Co (×2)", "H*": "H to 1 Co and 1 Si"}, "along_the_path": {"before": {"eV_against_the_top_on_the_structures_mesh": -0.14, "parting_C4–H5_Å": 1.19, "bonded": "C to 2 Co and 2 Si; C to 1 Co (×2); H to 1 Co"}, "top": {"eV_against_the_top_on_the_structures_mesh": 0.0, "parting_C4–H5_Å": 1.56, "bonded": "C to 2 Co and 2 Si; C to 1 Co (×2); H to 1 Co"}, "after": {"eV_against_the_top_on_the_structures_mesh": -0.17, "parting_C4–H5_Å": 2.27, "bonded": "C to 2 Co and 2 Si; C to 1 Co (×2); H to 1 Co and 1 Si"}}, "at_the_top": {"bonds_to_the_slab_Å": {"C1–Si(s)": [1.83, 1.95], "C1–Co(s)": [2.14, 2.19], "C2–Co(s)": [2.23], "C4–Co(s)": [2.12], "H5–Co(s)": [1.54]}, "own_bonds_Å": {"C1–C2": 1.45, "C2–H3": 1.1, "C2–C4": 1.43, "C4–H6": 1.09, "C4–H7": 1.09}, "bader_charge_e": -1.59, "bader_charges_e": {"C1": -1.48, "C2": -0.06, "H3": 0.05, "C4": -0.1, "H5": -0.1, "H6": 0.06, "H7": 0.05}, "work_function_eV": {"clean": 4.79, "with_it": 4.35}, "d_band_centre_of_the_bonded_atoms_when_clean_eV": -1.15, "largest_move_of_a_slab_atom_Å": 0.34, "wavenumbers_cm-1": "757i 161 266 278 336 402 445 498 663 873 902 1017 1075 1134 1216 1355 1423 1790 3001 3002 3080", "structure_Å": "C1 0.00 0.00 0.60; C2 -0.70 -0.86 1.55; H3 -1.59 -0.43 2.01; C4 -0.25 -2.11 2.08; H5 -0.69 -3.45 1.40; H6 0.82 -2.33 2.05; H7 -0.75 -2.42 3.00; Co(s) -1.62 -0.18 -0.86; Si(s) 0.52 -1.17 -0.87; Si(s) -0.12 1.77 0.15; Co(s) 2.02 0.39 -0.01; Co(s) -1.07 -2.58 0.18"}}, "run_times": ["a search for a fragment's poses with the learned potential PET-MAD (103 atoms): 748 s on 16 vCPUs (AMD EPYC).", "a search for a step's saddles with the learned potential PET-MAD (103 atoms): 1,179 s on 16 vCPUs (AMD EPYC).", "rev-vdW-DF2 search for a saddle and its ends in our DFT code, with the learned potential PET-MAD choosing the steps (103 atoms): 782 s on 16 vCPUs (AMD EPYC).", "rev-vdW-DF2 relaxation of a slab in our DFT code (96 atoms): 26 s on 16 vCPUs (AMD EPYC).", "rev-vdW-DF2 single point on a slab in our DFT code, with a search for lower electronic states, 3 runs (96 to 103 atoms): 18 to 735 s each on 16 vCPUs (AMD EPYC).", "r²SCAN+rVV10 single point on a slab in our DFT code, with a search for lower electronic states, 2 runs (96 to 103 atoms): 173 to 263 s each on 16 vCPUs (AMD EPYC).", "optB88-vdW single point on a slab in our DFT code, with a search for lower electronic states, 2 runs (96 to 103 atoms): 42 to 63 s each on 16 vCPUs (AMD EPYC).", "RPBE single point on a slab in our DFT code, with a search for lower electronic states, 2 runs (96 to 103 atoms): 36 to 73 s each on 16 vCPUs (AMD EPYC).", "searches for saddles and their ends with a learned potential, and not DFT (103 atoms): 21 s on one shared H100.", "rev-vdW-DF2 force constants of an adsorbate by finite differences in our DFT code, 2 runs (103 atoms): 391 to 594 s each on 16 vCPUs (AMD EPYC)."]}